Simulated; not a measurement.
{"formula": "CaScHf2N4", "space_group": "Imma", "property": "Bader charges", "method": {"name": "r²SCAN, with Bader's analysis of the density", "program": "our DFT code", "known_error": "In our tests on over 100 crystals, our DFT code's and VASP's mean charges of an element differed by 0.01 e in the median, and by about 0.3 e at most, in perchlorates, where our DFT code's match a calculation with all the electrons."}, "notes": ["Sites are numbered by element in the order of the structure's list, and are given only where an element's atoms differ by 0.05 e or more.", "A Bader charge is not an oxidation state: in a salt it's usually smaller, and in an alloy it also counts how the atoms share the space.", "Our own script averages the atoms' charges, and gives any maximum of the density on a bond between two like atoms of a non-metal or metalloid to those atoms.", "Electrons between the atoms, as in an electride, count as an atom's unless the density has a maximum there.", "The values leave out spin–orbit coupling."], "values": {"mean_charges_e": {"Ca": 1.38, "Sc": 1.8, "Hf": 2.26, "N": -1.93}, "charges_of_unlike_sites_e": {"Hf1": 2.22, "Hf2": 2.3}, "mean_basin_volumes_Å3": {"Ca": 10.6, "Sc": 9.5, "Hf": 10.8, "N": 13.9}}, "structure": {"cell": {"a": 6.463, "b": 6.541, "c": 9.195}, "sites": [["Ca", "4c", 0.25, 0.25, 0.25], ["Sc", "4a", 0, 0, 0], ["Hf", "4b", 0, 0, 0.5], ["Hf", "4d", 0.25, 0.25, 0.75], ["N", "8h", 0, 0.0204, 0.7456], ["N", "8i", 0.2445, 0.25, 0.5086]], "relaxed_in": "r²SCAN", "starting_structure": "a calculated one from the Alexandria database"}, "ground_state": {"method": "r²SCAN", "program": "our DFT code", "energy_above_hull_meV_per_atom": 27, "magnetic_order": "none"}, "run_times": {"this_property": ["Our DFT code, r²SCAN single point with Bader charges (16 atoms, 8×8×8 k-mesh): 19 s on 16 vCPUs (AMD EPYC)."]}}